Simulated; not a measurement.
{"formula": "CaIn5Ga", "space_group": "P4/mmm", "property": "plasma frequency and Fermi velocity", "method": {"name": "r²SCAN", "program": "The DFT code and BoltzTraP2 26.3.1", "known_error": "In our tests on 28 metals, its plasma frequencies missed the measured ones by 13% in the median and were mostly too high, most of all in the magnets Fe and FeSn, at 1.7 and 2.6 times the measured."}, "notes": ["BoltzTraP2 interpolated the bands from 5010 irreducible k-points. The sums over the Fermi surface are at 300 K, without spin–orbit coupling. The plasma frequency is Drude's, unscreened. All electrons are taken to have one mean free path λ, which isn't calculated. Correlations that make electrons heavier are left out."], "structure": {"cell": {"a": 4.874, "c": 7.602}, "sites": [["Ca", "1a", 0, 0, 0], ["In", "1c", 0.5, 0.5, 0], ["In", "4i", 0, 0.5, 0.2918], ["Ga", "1b", 0, 0, 0.5]], "relaxed_in": "r²SCAN", "starting_structure": "a calculated one from the Alexandria database"}, "values": {"plasma_frequency_eV": 6.34, "rms_fermi_velocity_1e5_m_per_s": 10.4, "resistivity_times_mean_free_path_1e-16_ohm_m2": 14.1, "lowest_plasma_frequency_eV": 6.12, "highest_plasma_frequency_eV": 6.44, "resistivity_times_mean_free_path_along_best_axis_1e-16_ohm_m2": 13.9, "resistivity_times_mean_free_path_along_worst_axis_1e-16_ohm_m2": 14.2}, "ground_state": {"method": "r²SCAN", "program": "dft", "energy_above_hull_meV_per_atom": 70, "magnetic_order": "none"}, "notes_on_the_results": {"notes": ["The plasma frequency is 6.44 eV in the ab plane and 6.12 along c, with a root mean square of 6.34. On their own k-mesh, these sums have 0.36 states per eV and atom at the Fermi level.", "The resistivity times λ is 14.2 × 10⁻¹⁶ Ω m² in the ab plane and 13.9 along c, with a harmonic mean of 14.1."]}, "run_times": {"this_property": ["r²SCAN single point with band energies, 2 runs (7 atoms, 256 k-points): 12 s (bands at 126 k-points) and 13 s (bands at 50 k-points) on 4 vCPUs (AMD EPYC).", "r²SCAN single point with band energies, 10 runs (7 atoms, 256 k-points): from 9 s (bands at 288 k-points) to 35 s (bands at 2,505 k-points) on 16 vCPUs (AMD EPYC), summing to 2.8 min.", "BoltzTraP2, band interpolation and Boltzmann transport, 5 runs (7 atoms, 5 bands): from 8 s (50 irreducible k-points) to 31 s (1,887 irreducible k-points) on 4 vCPUs (AMD EPYC), summing to 75 s.", "BoltzTraP2, band interpolation and Boltzmann transport (7 atoms, 5 bands, 5,010 irreducible k-points): 2.8 min on 32 vCPUs (AMD EPYC).", "Together these used 2.4 vCPU-hours."]}}